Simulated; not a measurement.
{"formula": "La2CoMnO6", "space_group": "R-3", "property": "shifts of the vibrations at Γ with pressure", "method": {"name": "harmonic modes at Γ, from force constants by displacements in r²SCAN+U, in cells with 2% less and more volume, with the shape and atoms relaxed, in the same magnetic order", "program": "The DFT code, with our own scripts for the modes and their slopes", "known_error": "We haven't tested a magnet's slopes against measurement, but in 14 insulators without moments, half of 62 measured slopes, all under 10 cm⁻¹ per GPa, were met within 0.4."}, "notes": ["A Grüneisen parameter is −d ln ν/d ln V, and a slope is that times the frequency over the bulk modulus, both at zero pressure and 0 K.", "Under 50 cm⁻¹ neither a Grüneisen parameter nor a slope counts as a value, since a small error in the forces can change them much.", "In our tests, two codes' Grüneisen parameters differed by up to 0.15 for lines above 170 cm⁻¹, and mostly by up to 0.4 for those from 90 to 150, and none under 90 was compared. For a line near 90 cm⁻¹ that pressure softens fast, they were −5.9 and −4.4.", "Polar modes are taken at their transverse frequencies.", "The remaining notes are on the crystal's structure and ground state.", "In our tests on oxides, the gap in r²SCAN with a U missed measured ones by 0.5 eV on average, and was about as often too wide as too narrow.", "r²SCAN+U can choose the wrong magnetic order, or give one to a crystal that really has none."], "structure": {"cell": {"a": 5.541, "c": 13.311}, "sites": [["La", "6c", 0, 0, 0.2511], ["Co", "3a", 0, 0, 0], ["Mn", "3b", 0, 0, 0.5], ["O", "18f", 0.0142, 0.444, 0.2481]], "relaxed_in": "r²SCAN+U (U = 2.3 eV on Co and 1.7 eV on Mn)", "starting_structure": "a calculated one from the Open Quantum Materials Database"}, "values": {"highest_mode_slope_cm-1_per_GPa": 5.8, "highest_mode_gruneisen_parameter": 1.58, "least_gruneisen_parameter_of_modes_from_50_cm-1": -0.21, "modes": [{"frequency_cm-1": 46, "symmetry": "Eg", "allowed_in": "Raman", "gruneisen_parameter": null, "slope_cm-1_per_GPa": null, "kinetic_energy_and_motion": "O 81%, La 19%"}, {"frequency_cm-1": 117, "symmetry": "Ag", "allowed_in": "Raman", "gruneisen_parameter": 3.4, "slope_cm-1_per_GPa": 2.3, "kinetic_energy_and_motion": "La 98%"}, {"frequency_cm-1": 123, "symmetry": "Au", "allowed_in": "infrared", "gruneisen_parameter": 4.8, "slope_cm-1_per_GPa": 3.4, "kinetic_energy_and_motion": "La 41%, O 39%"}, {"frequency_cm-1": 160, "symmetry": "Eu", "allowed_in": "infrared", "gruneisen_parameter": 2.0, "slope_cm-1_per_GPa": 1.9, "kinetic_energy_and_motion": "La 39%, O 31%, Co 18%"}, {"frequency_cm-1": 167, "symmetry": "Eg", "allowed_in": "Raman", "gruneisen_parameter": 0.5, "slope_cm-1_per_GPa": 0.5, "kinetic_energy_and_motion": "La 81%, O 19%"}, {"frequency_cm-1": 249, "symmetry": "Eu", "allowed_in": "infrared", "gruneisen_parameter": 1.6, "slope_cm-1_per_GPa": 2.3, "kinetic_energy_and_motion": "O 66%, Co 32%"}, {"frequency_cm-1": 258, "symmetry": "Au", "allowed_in": "infrared", "gruneisen_parameter": 1.94, "slope_cm-1_per_GPa": 2.9, "kinetic_energy_and_motion": "Co 76%, O 22%"}, {"frequency_cm-1": 276, "symmetry": "Ag", "allowed_in": "Raman", "gruneisen_parameter": -0.21, "slope_cm-1_per_GPa": -0.3, "kinetic_energy_and_motion": "O 100%"}, {"frequency_cm-1": 303, "symmetry": "Eu", "allowed_in": "infrared", "gruneisen_parameter": 1.56, "slope_cm-1_per_GPa": 2.7, "kinetic_energy_and_motion": "O 48%, Co 36%"}, {"frequency_cm-1": 375, "symmetry": "Ag", "allowed_in": "Raman", "gruneisen_parameter": 0.83, "slope_cm-1_per_GPa": 1.8, "kinetic_energy_and_motion": "O 98%"}, {"frequency_cm-1": 385, "symmetry": "Au", "allowed_in": "infrared", "gruneisen_parameter": 0.9, "slope_cm-1_per_GPa": 2.0, "kinetic_energy_and_motion": "O 56%, Mn 40%"}, {"frequency_cm-1": 411, "symmetry": "Au", "allowed_in": "infrared", "gruneisen_parameter": 0.29, "slope_cm-1_per_GPa": 0.7, "kinetic_energy_and_motion": "O 80%, Mn 20%"}, {"frequency_cm-1": 416, "symmetry": "Eu", "allowed_in": "infrared", "gruneisen_parameter": 0.77, "slope_cm-1_per_GPa": 1.8, "kinetic_energy_and_motion": "Mn 52%, O 46%"}, {"frequency_cm-1": 427, "symmetry": "Eg", "allowed_in": "Raman", "gruneisen_parameter": 0.76, "slope_cm-1_per_GPa": 1.9, "kinetic_energy_and_motion": "O 100%"}, {"frequency_cm-1": 498, "symmetry": "Eg", "allowed_in": "Raman", "gruneisen_parameter": 2.25, "slope_cm-1_per_GPa": 6.4, "kinetic_energy_and_motion": "O 100%; stretches Mn–O"}, {"frequency_cm-1": 546, "symmetry": "Au", "allowed_in": "infrared", "gruneisen_parameter": 2.4, "slope_cm-1_per_GPa": 7.5, "kinetic_energy_and_motion": "O 83%, Mn 16%; stretches Mn–O"}, {"frequency_cm-1": 578, "symmetry": "Eu", "allowed_in": "infrared", "gruneisen_parameter": 2.14, "slope_cm-1_per_GPa": 7.1, "kinetic_energy_and_motion": "O 90%; stretches Mn–O"}, {"frequency_cm-1": 639, "symmetry": "Ag", "allowed_in": "Raman", "gruneisen_parameter": 1.58, "slope_cm-1_per_GPa": 5.8, "kinetic_energy_and_motion": "O 100%; stretches Mn–O"}], "bulk_modulus_GPa": 174, "percent_change_of_axes_for_1_percent_of_volume": {"a": 0.33, "c": 0.34}}, "ground_state": {"method": "r²SCAN+U", "program": "dft", "energy_above_hull_meV_per_atom": 0, "magnetic_order": "ferromagnetic"}, "notes_on_the_results": {"notes": ["A separate calculation of its harmonic spectrum, by frozen waves, found no imaginary mode at its own wavevectors."]}, "run_times": {"this_property": ["r²SCAN+U relaxation in a fixed cell, 5 runs (10 atoms, 7×7×7 k-mesh, spin-polarised): from 9 s (1 step) to 21 s (4 steps) on 16 vCPUs (AMD EPYC), summing to 68 s.", "r²SCAN+U finite-difference Γ-point phonons with their ground state, 3 runs (10 atoms, 5×5×5 k-mesh, spin-polarised): 2.3 to 3.1 min each on 16 vCPUs (Intel Xeon), summing to 7.8 min.", "Together these used 2.4 vCPU-hours."]}}